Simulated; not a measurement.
{"formula": "WSe2", "space_group": "P-6m2", "property": "Seebeck coefficient against doping and temperature", "of": {"carriers": "holes"}, "method": {"name": "Boltzmann equation at a constant relaxation time, on HSE06's bands with spin–orbit coupling, as our own script fitted them to its levels and r²SCAN's", "program": "The DFT code and BoltzTraP2 26.3.1", "known_error": "In our only tests with gaps over 1 eV in r²SCAN, on three oxides and TiCoSb, whose gaps reach 2.2 eV, it fell short of all 14 measured coefficients, typically by a third. Our checks add no k-points between the lines that a note describes, so a value can occasionally be off by several times what they show, above all where many bands cross near an edge, as in a supercell."}, "notes": ["Each mass is that of one parabolic band with as many holes and the same conductivity or Seebeck coefficient.", "The values without an axis are for grains of all orientations side by side.", "While one sign of carrier conducts, the coefficient depends on how the relaxation time changes with energy, and not on its length. The second set of values has scattering in proportion to the density of states, which in doped crystals missed measurements by more, nearly always falling short, and sometimes had the wrong sign.", "The highest power factor is sought among the dopings of 10¹⁷ to 10²¹ per cm³ that give the coefficient the carriers' own sign, and leave the Fermi level within 0.5 eV of the gap.", "Doping only moves the Fermi level in the static crystal's bands, which is crude at 10²¹ per cm³. Phonon drag and polarons are left out, and whether the crystal can be so doped or so heated isn't calculated.", "The remaining notes are on the crystal's structure and ground state.", "The gap in r²SCAN+rVV10 is typically 20 to 30% too narrow, by our tests."], "structure": {"cell": {"a": 3.299, "c": 20.329}, "sites": [["W", "1a", 0, 0, 0], ["W", "2h", "1/3", "2/3", 0.3234], ["Se", "2g", 0, 0, 0.2415], ["Se", "2g", 0, 0, 0.4053], ["Se", "2h", "1/3", "2/3", 0.0819]], "relaxed_in": "r²SCAN+rVV10", "starting_structure": "a calculated one from the Alexandria database"}, "values": {"net_doping_per_cm3": [1e+18, 1e+19, 1e+20, 1e+21], "seebeck_coefficient_microvolt_per_K": {"300 K": [526, 330, 149, 34], "600 K": [608, 410, 217, 64], "900 K": [654, 457, 261, 91]}, "seebeck_coefficient_with_scattering_by_density_of_states_microvolt_per_K": {"300 K": [458, 266, 115, 15], "600 K": [565, 368, 183, 33], "900 K": [614, 416, 223, 51]}, "seebeck_coefficient_by_axis_microvolt_per_K": {"a": {"300 K": [528, 332, 151, 30], "600 K": [609, 411, 217, 60], "900 K": [653, 456, 260, 88]}, "c": {"300 K": [496, 298, 99, 104], "600 K": [584, 387, 203, 130], "900 K": [673, 480, 295, 142]}}, "conductivity_over_relaxation_time_1e18_per_ohm_m_s": {"300 K": [0.048, 0.47, 4.5, 34], "600 K": [0.042, 0.42, 4.1, 33], "900 K": [0.039, 0.38, 3.8, 31]}, "conductivity_over_relaxation_time_by_axis_1e18_per_ohm_m_s": {"a": {"300 K": [0.067, 0.67, 6.4, 48], "600 K": [0.061, 0.6, 5.9, 46], "900 K": [0.055, 0.55, 5.4, 44]}, "c": {"300 K": [0.008, 0.078, 0.63, 5.1], "600 K": [0.0053, 0.052, 0.46, 5.7], "900 K": [0.0048, 0.048, 0.46, 5.8]}}, "undoped_seebeck_coefficient_microvolt_per_K": {"900 K": -78}, "undoped_seebeck_coefficient_with_scattering_by_density_of_states_microvolt_per_K": {"900 K": 173}, "undoped_seebeck_coefficient_by_axis_microvolt_per_K": {"a": {"900 K": 18}, "c": {"900 K": -718}}, "undoped_conductivity_over_relaxation_time_1e18_per_ohm_m_s": {"900 K": 0.0015}, "undoped_conductivity_over_relaxation_time_by_axis_1e18_per_ohm_m_s": {"a": {"900 K": 0.002}, "c": {"900 K": 0.0006}}, "undoped_carriers_of_each_sign_per_cm3": {"900 K": 1.9e+16}, "fermi_level_below_the_valence_band_top_eV": {"300 K": [-0.09, -0.03, 0.05, 0.28], "600 K": [-0.24, -0.12, 0.02, 0.27], "900 K": [-0.41, -0.23, -0.04, 0.25]}, "conductivity_mass_in_electron_masses": {"300 K": [0.59, 0.6, 0.63, 0.84], "600 K": [0.67, 0.67, 0.69, 0.86], "900 K": [0.73, 0.73, 0.75, 0.9]}, "seebeck_mass_in_electron_masses": {"300 K": [1.3, 1.3, 1.3, 1.1], "600 K": [1.2, 1.2, 1.2, 1.1], "900 K": [1.2, 1.2, 1.1, 1.1]}, "highest_power_factor_over_relaxation_time_1e10_W_per_m_K2_s": {"300 K": 9.9, "600 K": 21, "900 K": 32}, "doping_at_that_power_factor_per_cm3": {"300 K": 9e+19, "600 K": 2e+20, "900 K": 3e+20}, "seebeck_coefficient_at_that_power_factor_microvolt_per_K": {"300 K": 154, "600 K": 162, "900 K": 163}, "gap_of_these_bands_eV": 1.46}, "ground_state": {"method": "r²SCAN+rVV10", "program": "dft", "energy_above_hull_meV_per_atom": 9, "magnetic_order": "none"}, "notes_on_the_results": {"notes": ["The bands are r²SCAN's, corrected by a fit to HSE06's own levels at 35 k-points. Near the edges the fit misses a point that is left out of it by about 7 meV, on average.", "The bands have a gap of 1.46 eV, against a gap of 1.13 eV in r²SCAN with spin–orbit coupling.", "The sums count the calculated bands' states within 1.2 eV of the band edges, with BoltzTraP2's limit on the Fermi function's argument (fd._FD_XMAX) set to 60. For the second set, our script finds the mean squared velocity at each energy in bins of 0.005 meV, on up to eight randomly shifted k-meshes.", "BoltzTraP2 interpolated the bands from 479 k-points that symmetry leaves distinct, and misses further points near the edges by about 1 meV. The crystal's lattice planes lie up to 20.3 Å apart, so each k-point near a band edge was put on a line of 16 across the zone, at right angles to those planes. As a check, the sums were repeated with lines of half as many, and with a Fourier series that is smoother from one line to the next, each time with other random shifts. That changes the given tables of Seebeck coefficients and conductivities by 3% or less, with a coefficient's size taken as at least 86 μV/K and at most 500.", "The undoped values hang on the gap, and the coefficient above all on the assumption that electrons and holes have the same relaxation time. At 900 K the two sets disagree even in its sign, so the bands alone don't settle it. At 900 K they hold only for a perfect crystal, since a real one's defects can outnumber so few carriers. At 300 and 600 K so few carriers cross the gap that they aren't given.", "The remaining notes are on the crystal's structure and ground state.", "The crystal lies 9 meV per atom above another structure of this formula, a measured one (COD 9012193) in space group P6_3/mmc."]}, "run_times": {"this_property": ["r²SCAN single point, 2 runs (9 atoms): 9 s (98 k-points) and 14 s (242 k-points) on 4 vCPUs (AMD EPYC).", "r²SCAN single point with band energies, 3 runs (9 atoms, 98 k-points): from 12 s (bands at 14 k-points) to 22 s (bands at 53 k-points) on 4 vCPUs (AMD EPYC), summing to 50 s.", "r²SCAN+SOC single point with band energies, 4 runs (9 atoms, 98 k-points): from 17 s (bands at 32 k-points) to 39 s (bands at 94 k-points) on 16 vCPUs (AMD EPYC), summing to 92 s.", "r²SCAN+SOC single point with band energies (9 atoms, 98 k-points, bands at 5 k-points): 30 s on 4 vCPUs (AMD EPYC).", "Gaussian-process model of a hybrid's correction to the bands, 3 runs: 1 to 2 s each on 4 vCPUs (AMD EPYC), summing to 4 s.", "HSE06+SOC single point with band energies, 2 runs (9 atoms, 25 k-points, light settings): 4.1 min (bands at 12 k-points) and 5.2 min (bands at 18 k-points) on 16 vCPUs (AMD EPYC).", "r²SCAN+SOC single point with band energies, 4 runs (9 atoms, 98 k-points): from 78 s (bands at 87 k-points) to 84 s (bands at 86 k-points) on 16 vCPUs (Intel Xeon), summing to 5.3 min.", "BoltzTraP2, band interpolation and Boltzmann transport, 3 runs (9 atoms, 16 bands): from 22 s (267 irreducible k-points) to 54 s (479 irreducible k-points) on 4 vCPUs (AMD EPYC), summing to 1.9 min.", "Together these used 4.5 vCPU-hours."]}}